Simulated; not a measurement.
{"formula": "Ba2CaAu2", "space_group": "P4/mbm", "property": "Bader charges", "method": {"name": "r²SCAN, with Bader's analysis of the density", "program": "our DFT code", "known_error": "In our tests on over 100 crystals, our DFT code's and VASP's mean charges of an element differed by 0.01 e in the median, and by about 0.3 e at most, in perchlorates, where our DFT code's match a calculation with all the electrons."}, "notes": ["A Bader charge is not an oxidation state: in a salt it's usually smaller, and in an alloy it also counts how the atoms share the space.", "Our own script averages the atoms' charges, and gives any maximum of the density on a bond between two like atoms of a non-metal or metalloid to those atoms.", "Electrons between the atoms, as in an electride, count as an atom's unless the density has a maximum there.", "The values leave out spin–orbit coupling."], "values": {"mean_charges_e": {"Ba": 1.12, "Ca": 0.83, "Au": -1.54}, "mean_basin_volumes_Å3": {"Ba": 30.4, "Ca": 27.5, "Au": 41.8}}, "structure": {"cell": {"a": 8.624, "c": 4.625}, "sites": [["Ba", "4g", 0.1577, 0.6577, 0], ["Ca", "2b", 0, 0, 0.5], ["Au", "4h", 0.3536, 0.8536, 0.5]], "relaxed_in": "r²SCAN", "starting_structure": "a calculated one from the Open Quantum Materials Database"}, "ground_state": {"method": "r²SCAN", "program": "our DFT code", "energy_above_hull_meV_per_atom": 32, "magnetic_order": "none"}, "run_times": {"this_property": ["Our DFT code, r²SCAN single point with Bader charges (10 atoms, 252 k-points): 34 s on 4 vCPUs (AMD EPYC)."]}}